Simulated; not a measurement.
{"formula": "RbPdPuTe3", "space_group": "P2_1/m", "property": "magnetic ground state among collinear orders", "method": {"name": "r²SCAN+rVV10", "program": "dft", "known_error": "On compounds of Ce, Yb and the actinides in our tests, it told rightly whether a magnet has a net moment or is an antiferromagnet in 29 of 41, and gave moments to 30 of 43 that have no magnetic order."}, "notes": ["The moments are spins alone, and a site's is that within a sphere whose radius is about 0.4 of its atom's shortest bond.", "A label such as Te1 counts that element's sites, in the structure's order.", "The values with spin–orbit coupling rest on a further run, with no atom moved and the spins started along c. All the others leave it out. A small change in an actinide's spin doesn't show that the coupling matters little.", "A partly filled 5f shell has several states in r²SCAN, and a calculation can end in one that is up to 0.1 eV per atom above the lowest, with another gap and another ranking of the magnetic orders. In our tests, r²SCAN's volumes for metals with moments on plutonium ran from 6% too small to 10% too large.", "The moments on plutonium are the spins alone, without the orbital moment, which opposes the spin and is usually as large or larger. The real moments on plutonium, and their order, may be quite different, and in many such metals they vanish. With five 5f electrons plutonium's real moment is about 1 μB at most, and with six it is zero, so a larger spin here doesn't mean a larger real moment.", "The fillings of the 5f orbitals in these states weren't compared, so some of the difference between them may not be a coupling of the spins.", "DFT can miss strong correlation in the 5f bands of plutonium, so the real states at the Fermi level may be quite different.", "r²SCAN+rVV10 can give a metal moments that are too large, or that the real one lacks, and can choose the wrong order."], "caution": "Some of these results are doubtful; see the notes after them.", "values": {"magnetic_order": "antiferromagnetic", "kind_of_order_is_decided_in_this_method": true, "net_moment_μB_per_formula_unit": 0.0, "site_moments_μB": {"Pd": [0.11, -0.11], "Pu": [4.67, -4.67], "Te1": [0.1, -0.1], "Te2": [0.04, -0.04], "Te3": [0.07, -0.07]}, "with_spin_orbit": {"sizes_of_spin_moments_μB": {"Pu": 4.44}}, "without_it_on_the_same_k_points": {"sizes_of_spin_moments_μB": {"Pu": 4.67}}, "list_of_orders": [{"order": "spins opposed in all of the Pu–Pu pairs at 4.43 Å, none at 4.45 Å, all at 8.03 Å and none at 8.06 Å", "energy_meV_per_magnetic_atom": -30}, {"order": "spins opposed in none of the Pu–Pu pairs at 4.43 Å, none at 4.45 Å, all at 8.03 Å and none at 8.06 Å", "energy_meV_per_magnetic_atom": -24}, {"order": "spins opposed in half of the Pu–Pu pairs at 4.43 Å, all at 4.45 Å, half at 8.03 Å and half at 8.06 Å", "energy_meV_per_magnetic_atom": -23}, {"order": "spins opposed in all of the Pu–Pu pairs at 4.43 Å, none at 4.45 Å, none at 8.03 Å and all at 8.06 Å", "energy_meV_per_magnetic_atom": -15.3}, {"order": "the ground state's order (spins opposed in all of the Pu–Pu pairs at 4.43 Å, none at 4.45 Å, all at 8.03 Å and all at 8.06 Å)", "energy_meV_per_magnetic_atom": -13.9}, {"order": "parallel spins", "energy_meV_per_magnetic_atom": 0}]}, "structure": {"cell": {"a": 9.765, "b": 4.396, "c": 10.312, "beta": 111.18}, "sites": [["Rb", "2e", 0.2131, 0.25, 0.2494], ["Pd", "2e", 0.088, 0.25, 0.5933], ["Pu", "2e", 0.6874, 0.25, 0.1524], ["Te", "2e", 0.1042, 0.25, 0.8663], ["Te", "2e", 0.5326, 0.25, 0.8306], ["Te", "2e", 0.7971, 0.25, 0.468]], "relaxed_in": "r²SCAN+rVV10", "starting_structure": "a calculated one from the Alexandria database"}, "ground_state": {"method": "r²SCAN+rVV10", "program": "dft", "energy_above_hull_meV_per_atom": 103}, "notes_on_the_results": {"notes": ["By their coarse meshes of k-points, the list's energies can be several meV off.", "Spins are parallel out to 4.40 Å, and opposed in all of the Pu–Pu pairs at 4.45 Å. The spins form alternating (100) layers, 3.4 to 5.7 Å apart.", "This is the lowest state found from nine collinear starts. The list's distances and energies, per Pu, are from rougher runs with fewer k-points, on the structure relaxed from parallel spins. With the two compared states relaxed and with the full k-points, this state lies 30 meV per Pu below parallel spins. The order that is lowest in the list was relaxed too, and ended clearly higher. The list leaves out further states, from −1.2 up.", "This order ends lower than in the list, after a relaxation that strains the crystal by up to 1.7% and shifts atoms by up to 0.07 Å."]}}